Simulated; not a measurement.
{"material": "amorphous Ta₆₄Y₃₁Ti₅ oxide", "nominal_atomic_percent": {"O": 68.4, "Ta": 20.22, "Ti": 1.58, "Y": 9.79}, "how_its_cells_were_made": "The learned potential PET-MAD-S 1.6 cooled 6 melts of about 100 atoms (starting temperature 4400 to 4500 K) at 96 to 99 K/ps, with its pressure corrected to DFT's, to 45% of their starting temperature, and then to 300 K in a few ps. VASP, in r²SCAN+rVV10 without spin, then relaxed each glass's atoms and volume at 0 K. Springs kept the hot anions from pairing. So fast a quench leaves more disorder than a real glass has, and the composition may really crystallise or unmix.", "cell": "Number 1 of 6. One cell's values scatter about the glass's.", "atoms_in_the_cell": {"O": 69, "Ta": 20, "Ti": 2, "Y": 10}, "structure": {"method": "A learned potential's quench, last relaxed in r²SCAN+rVV10 by our DFT code.", "cubic_cell_side_angstrom": 11.433, "positions_angstrom": {"O": [[3.81, 7.6, 5.26], [11.36, 8.92, 0.94], [0.02, 3.68, 1.05], [10.85, 6.58, 10.58], [4.2, 0.5, 10.34], [1.58, 10.5, 8.6], [7.48, 10.83, 11.43], [3.92, 7.64, 2.38], [0.03, 4.39, 7.36], [6.4, 7.61, 0.94], [4.44, 6.67, 11.18], [0.71, 1.47, 8.03], [1.6, 3.85, 3.45], [4.12, 10.08, 4.15], [5.47, 2.75, 10.94], [5.1, 9.17, 10.12], [0.71, 1.27, 3.11], [5.86, 7.04, 8.45], [10.52, 10.3, 3.81], [9.62, 8.06, 7.2], [9.26, 5.8, 8.47], [0.44, 9.44, 6.02], [6.2, 4.69, 1.16], [8.77, 9.11, 1.89], [7.83, 11.13, 8.54], [9.92, 0.04, 10.5], [2.32, 11.3, 5.92], [10.01, 6.55, 1.98], [9.68, 8.01, 4.37], [3.26, 1.03, 3.34], [0.78, 7.81, 3.13], [6.93, 5.71, 10.3], [3.52, 8.6, 8.05], [0.69, 6.85, 8.19], [6.27, 6.66, 5.85], [1.21, 5.87, 1.07], [6.59, 1.08, 6.83], [2.42, 9.41, 10.85], [4.43, 11.21, 8.09], [3.7, 11.26, 1.22], [5.58, 9.2, 6.29], [4.37, 3.14, 8.41], [4.42, 4.42, 4.67], [2.67, 2.45, 0.95], [10.64, 3.01, 9.9], [5.99, 0.61, 4.14], [7.99, 2.4, 0.69], [7.32, 3.81, 3.99], [9.05, 4.64, 0.12], [3.5, 5.78, 7.26], [2.2, 3.85, 6.28], [1.29, 6.64, 5.49], [1.83, 9.99, 2.63], [9.6, 1.39, 2.45], [9.25, 2.06, 7.43], [5.62, 1.37, 1.76], [7.32, 3.3, 9.34], [8.8, 1.18, 4.88], [4.02, 2.05, 5.94], [6.09, 4.18, 6.58], [7.69, 8.52, 10.44], [10.22, 10.95, 7.04], [3.6, 4.92, 1.77], [8.23, 10.18, 5.77], [0.74, 0.46, 0.53], [6.04, 6.32, 3.26], [0.08, 1.23, 5.54], [10.12, 9.02, 9.57], [6.1, 9.89, 2.39]], "Ta": [[8.57, 10.26, 9.98], [1.88, 4.12, 1.73], [1.58, 5.63, 6.9], [10.64, 5.45, 0.61], [1.96, 0.26, 2.0], [10.48, 0.71, 3.97], [10.48, 8.32, 2.57], [10.85, 2.8, 8.12], [6.03, 7.44, 10.36], [10.39, 7.18, 8.79], [9.88, 9.21, 5.8], [8.34, 0.5, 6.67], [3.6, 10.02, 9.35], [0.81, 11.19, 7.0], [4.76, 7.66, 6.9], [4.99, 6.19, 1.57], [4.32, 1.6, 0.42], [6.13, 5.02, 4.72], [4.14, 3.75, 6.69], [7.22, 3.85, 11.2]], "Ti": [[4.86, 11.33, 2.94], [7.23, 9.32, 1.08]], "Y": [[7.22, 5.2, 8.19], [4.73, 11.36, 5.96], [5.54, 8.37, 4.03], [10.21, 1.89, 0.35], [2.08, 8.03, 1.21], [0.37, 10.21, 10.59], [2.08, 8.77, 4.62], [7.45, 1.94, 2.97], [2.05, 2.12, 4.83], [5.73, 1.56, 8.92]]}}, "density": {"method": "The volume that VASP's r²SCAN+rVV10 gave after the learned potential's quench.", "known_error": "It was 4% from the measured density (root mean square) in 45 oxide glasses and dense films.", "g_per_cm3": 6.34}, "thermal_conductivity": {"method": "Calculated by the harmonic theory of Allen and Feldman, in r²SCAN+rVV10 without spin, by our plane-wave PAW DFT code. That relaxed the cell's atoms again at its volume, to 0.003 eV/Å, and found its force constants by perturbation theory, at 500 eV and Γ. They were interpolated to 4×4×4 wavevectors, with the long-ranged forces of the Born charges. A mode's diffusivity sums its couplings to the others by the heat flux, and we gave that sum's delta function a Gaussian's standard deviation of 1 meV, which is four spacings of the lower half of the modes. The modes have Bose–Einstein statistics, and the structure is frozen at every temperature. Anharmonicity, the long free paths of sound waves, any electrons' heat and a film's interfaces are left out.", "known_error": "It usually reads low, and it failed its check on films. For about 55 bulk oxide glasses at room temperature, it gave a median 0.8 of the measured value, and 0.65 to 1.1 for eight in ten. About a quarter of those were measured as diffusivities, which we multiplied by our own heat capacities. For 19 oxide and nitride films the median was 0.8 too, but that range was 0.5 to 1.6, and it predicted the changes between one laboratory's films no better than assuming none. In–Zn and In–Ga–Zn oxides read 0.45 to 0.75, and no oxide of Hf or Zr could be checked. Other temperatures are nearly unchecked, and the cold values can be much lower still, as Si₃N₄'s was at 100 K.", "at_300_k_w_per_m_k": 0.64, "along_x_y_and_z_at_300_k_w_per_m_k": [0.61, 0.613, 0.696], "by_temperature_w_per_m_k": {"100 K": 0.34, "150 K": 0.455, "200 K": 0.537, "250 K": 0.596, "300 K": 0.64, "400 K": 0.696, "500 K": 0.729, "600 K": 0.749}}, "dielectric_response": {"method": "Perturbation theory in r²SCAN+rVV10 by our DFT code, on a shifted 2×2×2 mesh, with the ions' part from the harmonic modes at Γ. One soft mode can dominate that part in a cell.", "known_error": "These weren't themselves checked against measurements. In 356 oxide cells both constants were a median 2% above those of a method in VASP, whose static constant erred by about 25% against measured oxides. That one was 1.6 to 1.8 times too high for five of nine films with much La or Zr, and only 0.4 to 0.6 of the four highest measured constants, those of Nb₂O₅, SrTa₂O₆, LaLuO₃ and a bismuth borate.", "electronic_dielectric_constant": 3.87, "static_dielectric_constant": 17.0, "mean_born_charges_e": {"O": -2.38, "Ta": 5.71, "Ti": 4.66, "Y": 4.05}}, "run_times": ["r²SCAN+rVV10 relaxation, perturbation theory with a field and Allen–Feldman sums in our DFT code (101 atoms): 757 s on 16 vCPUs (AMD EPYC)."]}